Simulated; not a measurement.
{"material": "amorphous SiO₂/largely crystalline HfO₂ with an oxide layer of Ho", "family": "dipole layers between amorphous silica and largely crystalline hafnia", "design": {"dopant": "Ho", "codopant": null, "share": 50}, "added_cations_1e14_per_cm2": {"Ho": 7.26}, "method": "Learned potentials made this structure. NEP89 quenched the two films, and PET-MAD relaxed them, and then, with every mass set to 25 u, melted the middle of the stack at 5000 K, held it at 3200 K for 4.5 ps, cooled it to 1400 K in 9 ps and then to 100 K, and relaxed it. r²SCAN in our DFT code at 500 eV (PAW, Γ point, dipole correction) then relaxed it for up to 12 steps, towards 0.12 eV/Å. Atoms tagged 0 stayed where the potentials put them, and those tagged 2 moved as one body. The undoped stacks' and crystalline oxides' values were calculated beforehand in our DFT code, with the same PAW files. A threshold shift is the vacuum step of a blank, which is the same stack with a layer of HfO₂, less this stack's. The learned potential is poor for open 4f shells, so it melted Y in place of Ho, and only the DFT relaxation tells the two apart. There Ho is trivalent, with its 4f electrons held in the core, so their levels are left out of the gap.", "check_against_measurements": "This method missed its check: for six elements, differences between mean shifts were 0.32 V off, where 0.25 was allowed and predicting no change gives 0.44. That supports a large change's direction, and not its size. The other quantities are unchecked. No measured shift was compared for Ho.", "limits": "There is no silicon channel, gate metal or fixed charge, and the layer was put at the interface by hand. The potentials have no explicit long-range electrostatics. PET-MAD's energies favour large dipoles more than r²SCAN's do, so it probably exaggerates differences between layers. The slab's free faces can set its gap. The melt's height is fixed by an assumed volume for each oxide, which the added thickness mostly repeats.", "note": "This is one small glass. Its step scatters from glass to glass by 0.6 to 1.2 V, depending on the layer, so only the mean of many is a prediction. A state's shares are as our DFT code divides it among the atoms, and another division would give other shares.", "caution": "Some of these results are doubtful; see the notes after them.", "zero_of_the_shifts": "The blank only adds HfO₂ to HfO₂, which should shift nothing, yet its vacuum step lies 0.26 ± 0.05 V from that of the stack with no layer, for an unknown cause. So the zero of these shifts is unsure by about that much, and those from the blank were mostly more negative than the measured ones.", "threshold_shift_of_all_cells_V": {"mean": -0.288, "standard_error": 0.065, "cells": 128, "mean_from_the_stack_with_no_layer": -0.023}, "r2SCAN": {"vacuum_step_hafnia_less_silica_eV": -0.592, "slab_gap_eV": 3.59, "highest_filled_state_shares": {"Si": 0.0, "O": 0.95, "Hf": 0.03, "Ho": 0.02}, "lowest_empty_state_shares": {"Si": 0.44, "O": 0.54, "Hf": 0.0, "Ho": 0.02}, "threshold_shift_V": -0.936, "largest_force_left_eV_per_angstrom": 0.047, "dopants": {"Ho": {"effective_coordination_number": 5.37, "oxygen_bond_angstrom": 2.268, "share_of_its_oxygens_on_Si": 0.41, "share_of_its_oxygens_on_Hf": 0.65}}, "Si_O_Si_bridges": 41, "oxygens_on_one_Si": 14, "O_O_bonds": 0}, "structure_from_the_learned_potentials": {"cell_angstrom": [10.5, 10.5, 29.0], "elements": "Si O O O O O O O O O Si O Si O O Si Si Si O O O O Si O O O O O Si O O Si O O O Si Si O O O O O O O O Si O Si O O Si Si Si O Si Si Si Si O O Si O O Si O O O Si O O Si O O O Hf Hf Hf O O Hf Hf O O O O Hf O O O Hf O O Hf O O O Hf O O Hf Hf Hf O Hf O O O O Hf O Hf O O O Hf Hf O O O O Hf O Hf O Hf O O O O Hf O O O O O O O Hf O O O O Hf Hf Ho O O Ho O Ho O O O O Ho O O O Ho Ho O Ho Ho O", "tags": "10111111100010110000100100100100111111000100100010111111100011001100011121121111111122221112121212122121122122222111212221212212122211211121122211111111111111111111", "positions_angstrom": [[6.395, 3.713, 11.296], [1.604, 3.578, 8.509], [8.656, 0.046, 10.114], [10.124, 3.576, 10.239], [7.835, 2.906, 11.144], [7.128, 9.091, 12.463], [4.955, 0.221, 12.602], [6.027, 4.639, 9.997], [5.287, 9.067, 10.58], [5.848, 6.997, 8.872], [1.526, 3.075, 6.976], [8.261, 9.441, 5.245], [4.113, 1.502, 11.858], [1.726, 1.472, 6.911], [9.857, 6.656, 11.721], [0.471, 7.887, 16.351], [8.939, 3.014, 5.891], [4.393, 4.19, 6.918], [9.164, 0.213, 7.368], [5.529, 4.785, 5.86], [4.012, 0.806, 10.318], [5.599, 0.946, 6.073], [9.341, 0.075, 5.75], [0.922, 9.93, 12.505], [7.541, 5.536, 7.429], [2.897, 3.779, 6.312], [3.767, 4.698, 12.667], [0.413, 10.182, 5.488], [8.28, 0.438, 8.688], [1.276, 7.75, 17.758], [4.138, 5.215, 8.151], [7.196, 8.347, 5.877], [0.342, 5.864, 9.261], [4.783, 8.177, 13.204], [1.101, 0.327, 9.968], [9.415, 2.964, 11.55], [1.369, 9.35, 9.343], [6.536, 4.694, 12.56], [1.435, 9.415, 7.728], [3.192, 10.084, 5.84], [8.231, 4.339, 5.188], [9.7, 3.656, 12.969], [5.116, 2.912, 7.614], [6.744, 0.899, 8.403], [8.456, 6.919, 9.551], [7.1, 5.345, 5.87], [7.702, 2.66, 6.915], [7.386, 6.855, 8.373], [2.858, 8.928, 9.821], [7.171, 6.848, 5.189], [0.896, 4.414, 9.705], [4.966, 5.75, 9.45], [1.139, 0.723, 11.551], [5.223, 2.628, 11.427], [4.2, 9.86, 9.67], [9.969, 6.938, 10.151], [5.572, 9.182, 12.188], [1.708, 10.411, 6.472], [7.702, 8.119, 7.406], [9.097, 1.572, 5.099], [3.45, 3.757, 13.946], [2.043, 6.698, 12.623], [4.488, 10.1, 8.069], [6.295, 1.896, 7.212], [0.198, 8.361, 9.83], [8.07, 1.013, 13.813], [5.653, 8.899, 5.895], [4.717, 10.113, 6.46], [10.487, 3.394, 6.402], [1.879, 4.631, 10.963], [2.899, 5.672, 11.714], [3.928, 6.24, 10.588], [4.718, 6.028, 23.901], [1.117, 6.009, 20.286], [2.456, 5.423, 16.009], [6.157, 9.531, 22.374], [6.401, 4.826, 14.498], [4.714, 1.633, 16.542], [7.018, 7.748, 18.144], [7.702, 0.641, 19.815], [1.895, 7.791, 19.662], [3.445, 9.17, 19.542], [6.458, 2.45, 20.214], [6.33, 6.386, 20.252], [2.276, 6.03, 23.849], [0.906, 2.53, 22.369], [9.968, 9.53, 23.9], [5.042, 0.781, 22.083], [1.906, 4.514, 17.712], [5.394, 2.447, 18.247], [0.628, 6.378, 15.588], [10.291, 7.78, 22.086], [5.066, 7.901, 19.219], [5.043, 7.779, 22.087], [1.61, 0.731, 17.971], [10.292, 4.281, 22.085], [8.197, 9.828, 17.031], [2.276, 2.53, 23.842], [3.541, 6.519, 19.394], [8.822, 4.278, 23.478], [6.159, 2.53, 22.379], [7.855, 4.036, 19.732], [9.968, 6.029, 23.9], [8.014, 7.611, 19.807], [1.041, 9.562, 20.306], [5.042, 4.279, 22.086], [2.318, 0.778, 21.887], [8.771, 9.557, 19.121], [0.907, 6.031, 22.374], [2.276, 9.534, 23.847], [3.57, 4.277, 23.475], [7.527, 2.532, 23.856], [7.57, 4.275, 21.894], [6.727, 9.583, 15.67], [2.54, 4.53, 19.628], [5.207, 8.126, 15.446], [7.57, 0.785, 21.894], [1.474, 2.596, 20.04], [7.569, 7.78, 21.893], [4.717, 9.529, 23.898], [3.57, 0.778, 23.472], [8.981, 2.347, 19.568], [6.156, 6.028, 22.376], [6.896, 4.056, 18.051], [3.571, 7.778, 23.476], [7.527, 9.533, 23.847], [6.359, 9.375, 20.261], [2.32, 4.281, 21.888], [9.308, 0.906, 16.604], [8.821, 7.779, 23.476], [9.97, 2.528, 23.898], [10.291, 0.779, 22.082], [3.369, 7.081, 15.392], [8.427, 5.141, 14.759], [4.717, 2.527, 23.901], [4.148, 1.066, 19.055], [9.549, 3.836, 16.865], [2.386, 0.644, 19.807], [7.527, 6.031, 23.849], [1.083, 8.976, 15.36], [8.811, 5.83, 19.252], [2.319, 7.779, 21.892], [0.907, 9.53, 22.373], [8.822, 0.779, 23.477], [0.08, 2.359, 18.008], [4.22, 3.79, 19.068], [6.335, 6.457, 15.676], [2.501, 8.65, 13.756], [4.267, 4.446, 15.202], [3.48, 10.399, 17.078], [9.354, 8.046, 16.622], [1.909, 4.155, 14.461], [4.659, 8.492, 17.349], [6.91, 0.753, 18.038], [8.318, 5.793, 16.922], [3.987, 9.834, 15.052], [6.736, 3.013, 15.146], [4.046, 2.286, 13.612], [10.423, 5.62, 13.492], [5.783, 1.004, 14.685], [2.42, 1.609, 11.969], [8.906, 10.176, 12.433], [8.858, 2.693, 15.037], [10.184, 1.514, 11.767]]}, "structure_after_r2SCAN": {"cell_angstrom": [10.5, 10.5, 29.0], "elements": "Si O O O O O O O O O Si O Si O O Si Si Si O O O O Si O O O O O Si O O Si O O O Si Si O O O O O O O O Si O Si O O Si Si Si O Si Si Si Si O O Si O O Si O O O Si O O Si O O O Hf Hf Hf O O Hf Hf O O O O Hf O O O Hf O O Hf O O O Hf O O Hf Hf Hf O Hf O O O O Hf O Hf O O O Hf Hf O O O O Hf O Hf O Hf O O O O Hf O O O O O O O Hf O O O O Hf Hf Ho O O Ho O Ho O O O O Ho O O O Ho Ho O Ho Ho O", "tags": "10111111100010110000100100100100111111000100100010111111100011001100011121121111111122221112121212122121122122222111212221212212122211211121122211111111111111111111", "positions_angstrom": [[6.43, 3.714, 11.218], [1.604, 3.578, 8.509], [8.676, 0.051, 10.107], [10.095, 3.598, 10.14], [7.866, 2.908, 11.089], [7.244, 9.113, 12.349], [5.077, 0.247, 12.484], [6.058, 4.647, 9.931], [5.359, 9.079, 10.486], [5.848, 6.997, 8.872], [1.526, 3.075, 6.976], [8.261, 9.441, 5.245], [4.169, 1.518, 11.793], [1.726, 1.472, 6.911], [9.918, 6.638, 11.662], [0.633, 8.044, 16.139], [8.939, 3.014, 5.891], [4.393, 4.19, 6.918], [9.164, 0.213, 7.368], [5.529, 4.785, 5.86], [4.003, 0.791, 10.279], [5.599, 0.946, 6.073], [9.341, 0.075, 5.75], [1.014, 9.95, 12.4], [7.541, 5.536, 7.429], [2.897, 3.779, 6.312], [3.793, 4.65, 12.499], [0.413, 10.182, 5.488], [8.28, 0.438, 8.688], [1.452, 7.962, 17.536], [4.138, 5.215, 8.151], [7.196, 8.347, 5.877], [0.319, 5.892, 9.162], [4.905, 8.194, 13.071], [1.153, 0.36, 9.898], [9.449, 2.966, 11.472], [1.386, 9.357, 9.338], [6.55, 4.701, 12.476], [1.435, 9.415, 7.728], [3.192, 10.084, 5.84], [8.231, 4.339, 5.188], [9.798, 3.663, 12.871], [5.116, 2.912, 7.614], [6.744, 0.899, 8.403], [8.451, 6.932, 9.551], [7.1, 5.345, 5.87], [7.702, 2.66, 6.915], [7.386, 6.855, 8.373], [2.869, 8.913, 9.828], [7.171, 6.848, 5.189], [0.867, 4.455, 9.651], [4.976, 5.752, 9.431], [1.207, 0.761, 11.479], [5.275, 2.616, 11.296], [4.209, 9.847, 9.649], [9.979, 6.953, 10.102], [5.69, 9.213, 12.075], [1.708, 10.411, 6.472], [7.702, 8.119, 7.406], [9.097, 1.572, 5.099], [3.551, 3.777, 13.832], [2.127, 6.73, 12.605], [4.488, 10.1, 8.069], [6.295, 1.896, 7.212], [0.199, 8.385, 9.814], [8.181, 1.089, 13.67], [5.653, 8.899, 5.895], [4.717, 10.113, 6.46], [10.487, 3.394, 6.402], [1.8, 4.716, 10.938], [2.906, 5.692, 11.654], [3.922, 6.268, 10.53], [4.98, 6.317, 23.621], [1.356, 6.288, 20.016], [2.594, 5.551, 15.825], [6.419, 9.82, 22.094], [6.535, 4.899, 14.404], [4.901, 1.763, 16.298], [7.252, 8.071, 17.896], [7.951, 0.919, 19.54], [2.143, 8.061, 19.406], [3.682, 9.45, 19.247], [6.698, 2.73, 19.92], [6.583, 6.668, 19.98], [2.539, 6.319, 23.57], [1.169, 2.819, 22.089], [10.231, 9.819, 23.621], [5.304, 1.07, 21.803], [2.018, 4.69, 17.529], [5.614, 2.674, 17.94], [0.764, 6.519, 15.41], [10.553, 8.069, 21.806], [5.311, 8.165, 18.994], [5.306, 8.068, 21.808], [1.872, 1.009, 17.698], [10.555, 4.57, 21.805], [8.374, 10.002, 16.815], [2.539, 2.819, 23.562], [3.782, 6.767, 19.167], [9.085, 4.567, 23.198], [6.422, 2.819, 22.099], [8.094, 4.289, 19.448], [10.231, 6.318, 23.621], [8.265, 7.877, 19.537], [1.293, 9.837, 20.029], [5.305, 4.568, 21.807], [2.58, 1.066, 21.607], [9.014, 9.817, 18.886], [1.17, 6.32, 22.095], [2.539, 9.822, 23.568], [3.832, 4.566, 23.195], [7.79, 2.821, 23.577], [7.833, 4.564, 21.614], [6.893, 9.709, 15.461], [2.794, 4.798, 19.387], [5.384, 8.239, 15.26], [7.832, 1.074, 21.614], [1.711, 2.863, 19.793], [7.832, 8.068, 21.613], [4.98, 9.818, 23.618], [3.833, 1.067, 23.192], [9.227, 2.609, 19.278], [6.419, 6.317, 22.097], [7.149, 4.318, 17.758], [3.834, 8.067, 23.196], [7.789, 9.822, 23.568], [6.603, 9.659, 19.998], [2.582, 4.57, 21.608], [9.51, 1.082, 16.399], [9.084, 8.068, 23.197], [10.233, 2.817, 23.618], [10.553, 1.068, 21.803], [3.521, 7.199, 15.252], [8.56, 5.242, 14.555], [4.98, 2.816, 23.621], [4.409, 1.332, 18.817], [9.76, 4.025, 16.605], [2.631, 0.925, 19.535], [7.79, 6.32, 23.57], [1.233, 9.129, 15.148], [9.03, 6.085, 18.968], [2.582, 8.068, 21.612], [1.17, 9.819, 22.093], [9.085, 1.068, 23.197], [0.354, 2.628, 17.768], [4.43, 4.063, 18.671], [6.516, 6.57, 15.535], [2.65, 8.72, 13.619], [4.397, 4.534, 15.028], [3.698, 10.568, 16.875], [9.518, 8.21, 16.394], [2.021, 4.184, 14.366], [4.854, 8.666, 17.132], [7.13, 0.979, 17.772], [8.534, 5.966, 16.67], [4.148, 9.93, 14.865], [6.897, 3.089, 15.033], [4.154, 2.305, 13.505], [10.531, 5.618, 13.396], [5.96, 1.078, 14.496], [2.472, 1.661, 11.914], [9.014, 10.2, 12.37], [9.005, 2.767, 14.901], [10.241, 1.53, 11.67]]}, "notes_on_the_results": {"known_limit": "Where our DFT code holds a lanthanide's 4f shell in the core, it uses pslibrary's PAW files with an added f projector. That projector was set by agreement with VASP, so a repeat in VASP isn't wholly independent. "}, "run_times": ["melt and quench of 2 cells with the learned potential PET-MAD, 64 runs (164 atoms): 2,412 to 5,199 s each on 4 vCPUs (AMD EPYC, Intel Xeon).", "r²SCAN relaxation in our DFT code, 128 runs (164 atoms): 117 to 1,041 s each on 16 vCPUs (AMD EPYC, Intel Xeon).", "HSE06 single point in our DFT code, 4 runs (164 atoms): 493 to 879 s each on 16 vCPUs (AMD EPYC, Intel Xeon)."]}